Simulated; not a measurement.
{"formula": "Cu2HgSiSe2S2", "space_group": "Fmm2", "property": "self-trapping of a carrier as a small polaron", "of": {"carrier": "electron"}, "method": {"name": "r²SCAN supercell at one k-point, searched from several distortions in PBEsol, with the carrier's self-interaction avoided by taking its energy from an orbital of the distorted, neutral cell and its forces from a run with a twentieth of it", "program": "VASP 6.6.1, with our DFT code for the permittivities", "known_error": "In 34 cases in oxides and halides, of which only three were free holes, it agreed with measurement on whether a carrier traps itself."}, "notes": ["A starting distortion around a single atom was calculated for Hg, and for no other element.", "Only a few of the crystal's bonds and sites were distorted, so a trap elsewhere isn't ruled out.", "The values leave out spin–orbit coupling.", "The remaining notes are on the crystal's structure and ground state.", "r²SCAN puts Cu's and Ag's filled d levels too high, so such a compound's gap is typically 0.6 to 1.1 eV too narrow, and can close."], "values": {"trapping_energy_eV": 0.0}, "structure": {"cell": {"a": 7.92, "b": 7.962, "c": 10.574}, "sites": [["Cu", "8b", 0.25, 0.25, 0], ["Hg", "4a", 0, 0, 0.2376], ["Si", "4a", 0, 0, 0.7272], ["Se", "8c", 0, 0.2195, 0.8681], ["S", "8d", 0.2167, 0, 0.6043]], "relaxed_in": "r²SCAN", "starting_structure": "a calculated one from the Open Quantum Materials Database"}, "ground_state": {"method": "r²SCAN", "program": "our DFT code", "energy_above_hull_meV_per_atom": 23, "magnetic_order": "none"}, "notes_on_the_results": {"notes": ["The supercell has 48 atoms, and its images lie 10.3 Å apart. In that cell, at one mean-value k-point, away from Γ, VASP relaxed one starting distortion with PBEsol, in which it never bound the electron, and then that one with r²SCAN. In r²SCAN, at that k-point, the undistorted cell's lowest empty orbital is 41% on Hg, 22% on Se, 19% on S, 12% on Cu and 7% on Si, counting only what lies within spheres about the atoms, which would miss much of it if it is s-like.", "No self-trapped electron was found. From the likeliest starting structure it spread too far to count as localised in both functionals, even when the forces that it exerts on the atoms were artificially increased. So the trapping energy is given as 0. A large polaron, wider than the cell, isn't ruled out."]}, "run_times": {"this_property": ["Our DFT code, r²SCAN single point (8 atoms, 4×4×4 k-mesh): 5 s on 4 vCPUs (AMD EPYC).", "Our DFT code, r²SCAN DFPT permittivity and Born charges with their ground state (8 atoms, 4×4×4 k-mesh): 7.1 min on 4 vCPUs (AMD EPYC).", "Our DFT code, r²SCAN DFPT Γ-point phonons with their ground state (8 atoms, 4×4×4 k-mesh): 27 s on 16 vCPUs (AMD EPYC)."]}}